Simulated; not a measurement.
{"formula": "Na2TlInSe4", "space_group": "I-4", "property": "relaxed structure and formation energy", "method": {"name": "r²SCAN+rVV10", "program": "dft"}, "notes": ["A learned potential took the relaxation's first steps, and DFT finished it. No distortion of lower symmetry was looked for, except any that an order of spins or orbitals brings, so the crystal may be unstable against one.", "The values with spin–orbit coupling rest on a further run, with no atom moved. All the others leave it out.", "The hull is built from a list of measured and predicted phases of these elements, in the same method. Most of those were relaxed by a learned potential and then loosely by DFT, which in a few left the potential's cell as it was.", "Without spin–orbit coupling, which lowers free atoms of Tl, Pb, Bi and Po, the cohesive energy is too high.", "A label such as Na1 counts that element's sites, in the structure's order.", "The formation energy is relative to bcc Na, hcp Tl, fcc In and trigonal Se.", "Our list of phases has no other structure of this formula, so none was compared.", "The gap in r²SCAN+rVV10 is typically 20 to 30% too narrow, by our tests."], "values": {"formation_energy_eV_per_atom": -0.813, "energy_above_hull_meV_per_atom": 37, "cohesive_energy_eV_per_atom": 3.07, "band_gap_eV": 1.37, "gap_is_direct": true, "least_direct_gap_eV": 1.37, "density_g_per_cm3": 4.7, "volume_Å3_per_atom": 30.07, "magnetic_order": "none", "formation_energy_with_spin_orbit_eV_per_atom": -0.811, "band_gap_with_spin_orbit_eV": 1.33, "least_direct_gap_with_spin_orbit_eV": 1.33, "dimensions_of_bonding": 3, "is_polar": false, "nearest_neighbours_Å": {"In–Se": 2.58, "Tl–Se": 2.66, "Na–Se": 2.87}, "neighbours": {"Na1": "4 Se at 2.87 Å [NaSe₄ tetrahedron, angles 102 to 126°]", "Na2": "4 Se at 2.88 Å [NaSe₄, with angles of 101 and 129°]", "Tl": "4 Se at 2.66 Å [TlSe₄ tetrahedron, angles 104 to 121°]", "In": "4 Se at 2.58 Å [InSe₄ tetrahedron, angles 103 to 122°]", "Se": "1 In at 2.58 Å, 1 Tl at 2.66 Å and 2 Na at 2.87 and 2.88 Å"}, "lowest_mixture_of_other_formulas": [{"formula": "NaInSe2", "space_group": "R-3m", "share_of_atoms": 0.5, "formation_energy_eV_per_atom": -1.013, "structure_is_from": "the Materials Project"}, {"formula": "Na7Tl3Se8", "space_group": "P-1", "share_of_atoms": 0.204, "formation_energy_eV_per_atom": -0.897, "structure_is_by_analogy": true}, {"formula": "TlSe", "space_group": "I4/mcm", "share_of_atoms": 0.182, "formation_energy_eV_per_atom": -0.371, "structure_is_from": "the Materials Project"}, {"formula": "Na2Se3", "space_group": "Pnma", "share_of_atoms": 0.114, "formation_energy_eV_per_atom": -0.809, "structure_is_by_analogy": true}], "energy_above_that_mixture_meV_per_atom": 37}, "structure": {"cell": {"a": 6.863, "c": 10.214}, "sites": [["Na", "2a", 0, 0, 0], ["Na", "2c", 0, 0.5, 0.25], ["Tl", "2b", 0, 0, 0.5], ["In", "2d", 0, 0.5, 0.75], ["Se", "8g", 0.2204, 0.2547, 0.6281]], "relaxed_in": "r²SCAN+rVV10", "before_relaxation": {"source": "a calculated one from the Alexandria database", "space_group": "I-4", "cell": {"a": 6.766, "c": 11.311}, "sites": [["Na", "2a", 0, 0, 0], ["Na", "2c", 0, 0.5, 0.25], ["Tl", "2b", 0, 0, 0.5], ["In", "2d", 0, 0.5, 0.75], ["Se", "8g", 0.2204, 0.2552, 0.6281]]}}, "notes_on_the_results": {"notes": ["Through its 4 Se, each Na shares corners with 4 Na (Na–Se–Na 96°), 4 Tl and 4 In. Through its 4 Se, Tl shares corners with 8 Na and 4 In. Through its 4 Se, In shares corners with 8 Na and 4 Tl.", "No moments survive from a start with parallel spins.", "The band gap is direct, at Γ."], "on_the_method": {"known_error": "On compounds with a large volume per atom in our tests, it missed measured formation enthalpies by 0.06 eV per atom and volumes by 1.7% on average. Its competing phases and elements may have used any of our builds. Put on one zero, their energies agreed within 0.13 meV per atom in nine of ten, but about one magnetic run in fifty ended in another state."}}, "run_times": {"relaxation_and_ground_state": ["The learned potential PET-MAD, first guess at the structure, which DFT may not use (8 atoms): 12 s on 4 vCPUs (AMD EPYC).", "r²SCAN+rVV10 single point, 3 runs (8 atoms): from 3 s (3×3×3 k-mesh) to 29 s (4×4×4 k-mesh, spin-polarised) on 4 vCPUs, summing to 42 s.", "r²SCAN+rVV10 relaxation, 2 runs (8 atoms, 4×4×4 k-mesh): 12 s (7 steps) and 20 s (2 steps) on 4 vCPUs.", "r²SCAN+rVV10 single point with band energies, 2 runs (8 atoms, 4×4×4 k-mesh): 6 s (bands at 3 k-points) and 30 s (bands at 41 k-points) on 4 vCPUs.", "r²SCAN+rVV10+SOC single point with band energies (8 atoms, 3×3×3 k-mesh, bands at 8 k-points): 14 s on 16 vCPUs (Intel Xeon).", "Together these used 12 vCPU-minutes."]}}